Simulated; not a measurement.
{"formula": "SrMn(SeO4)2", "space_group": "R-3", "property": "lattice thermal conductivity", "of": {"temperature_K": 300}, "method": {"name": "the phonons' Boltzmann equation with three-phonon, four-phonon and isotope scattering but none by spins, and wave-like tunnelling between branches, on forces from r²SCAN+U", "program": "The DFT code, phono3py 4.13 and FourPhonon 1.3, with our own scripts for the force constants", "known_error": "In our test of r²SCAN near 300 K on 7 crystals with such strongly damped phonons, it was typically a factor of 1.4 from the measured value, and mostly too low. None of those was a metal or a magnet, or held hydrogen."}, "notes": ["The crystal is taken as perfectly ordered, and any mixing of its elements on one kind of site, as in a solid solution, would usually lower the conductivity, and greatly if their masses differ widely.", "The conductivity is a mean over directions, for the perfect lattice as it is at 0 K, whether or not that survives to this temperature.", "The force constants were fitted to the forces in 118 randomly displaced supercells, with Born charges found by perturbation theory with PBEsol+U, on the crystal as relaxed in that, with a U of 3.9 eV on Mn.", "The forces are those of the ferromagnetic state that was calculated, at 0 K. Heat that the spins carry is left out, and so is their scattering of phonons. That scattering would lower the lattice's part, above all where the spins are disordered. In our test at 300 K, MnF₂, MnO and MnTe, and NiO and Fe₂O₃ with a U, came out at 0.7 to 1.4 times their measured conductivities, but Cr₂O₃ at 3.4 times.", "The strongest bonds set the cubic forces' share, which says little of a loosely held atom.", "The carriers' medians are weighted by the heat that each mode carries, and that of the free path needn't be the product of the other two. These medians follow whichever modes still carry the heat, so more scattering can raise them.", "Branches are counted from the lowest at each wavevector.", "The phonons' mesh has 729 wavevectors, and a listed mode's share of the heat is that of all its equivalent wavevectors together. The modes nearest Γ also stand for the longer waves that the mesh misses, so their shares, and those of the lowest frequencies, depend on the mesh. The four-phonon rates are sampled at random, so the lifetime and share of a mode that is scattered mostly that way can be far off.", "Tunnelling between branches is in the conductivity, and is left out of the shares of the heat and of the medians.", "An element's sites are numbered in the order in which the structure lists them.", "The heat capacity and the diffusivity too are the vibrations' alone.", "Wavevectors q are in the reciprocal axes of the conventional cell.", "The remaining notes are on the crystal's structure and ground state.", "In our tests on oxides of divalent Mn or Ni, the gap in r²SCAN with a U was mostly too narrow, by up to 1.8 eV.", "r²SCAN+U can choose the wrong magnetic order, or give one to a crystal that really has none."], "caution": "Some of these results are doubtful; see the notes after them.", "structure": {"cell": {"a": 5.021, "c": 21.846}, "sites": [["Sr", "3a", 0, 0, 0], ["Mn", "3b", 0, 0, 0.5], ["Se", "6c", 0, 0, 0.2483], ["O", "6c", 0, 0, 0.3237], ["O", "18f", 0.009, 0.3188, 0.7735]], "relaxed_in": "r²SCAN+U (U = 1.7 eV on Mn)", "starting_structure": "a calculated one from the Alexandria database"}, "values": {"conductivity_W_per_m_K": 1.0, "conductivity_by_axis_W_per_m_K": {"a": 1.0, "b": 1.0, "c": 1.0}, "isotopically_pure_conductivity_W_per_m_K": 1.0, "conductivity_in_100_nm_grains_W_per_m_K": 0.99, "frequency_below_which_heat_is_carried_in_100_nm_grains_cm-1": {"50%": 58, "90%": 234}, "percent_of_heat_by_the_lowest_three_branches_in_100_nm_grains": 55, "lattice_thermal_diffusivity_mm2_per_s": 0.44, "isochoric_heat_capacity_MJ_per_m3_K": 2.35, "heat_carriers": {"median_free_path_nm": 2.1, "median_speed_km_per_s": 2.1, "median_lifetime_ps": 1.1, "percent_of_heat_capacity_that_carries_half_the_heat": 1.6}, "frequency_below_which_heat_is_carried_cm-1": {"50%": 52, "90%": 229}, "percent_of_heat_by_frequency_cm-1": {"0 to 50": 48, "50 to 100": 19, "100 to 150": 12, "150 to 200": 8, "200 to 250": 4, "250 to 300": 1, "300 to 350": 1, "350 to 400": 2, "over 400": 3}, "percent_of_heat_by_branch": {"1": 19, "2": 22, "3": 17, "4": 3, "5": 5, "6": 4, "7 to 36": 31}, "modes_that_carry_the_most_heat": [{"branch": 3, "at": "q = (1/9, 0, 0)", "equivalent_wavevectors": 6, "frequency_cm-1": 41, "speed_km_per_s": 4.6, "lifetime_ps": 2.9, "percent_of_heat": 4.3}, {"branch": 2, "at": "q = (1/9, 0, 0)", "equivalent_wavevectors": 6, "frequency_cm-1": 23, "speed_km_per_s": 3.0, "lifetime_ps": 6.6, "percent_of_heat": 4.3}, {"branch": 3, "at": "q = (0, 1/9, 1/3)", "equivalent_wavevectors": 6, "frequency_cm-1": 43, "speed_km_per_s": 4.2, "lifetime_ps": 3.3, "percent_of_heat": 3.3}, {"branch": 1, "at": "q = (1/9, 0, 0)", "equivalent_wavevectors": 6, "frequency_cm-1": 21, "speed_km_per_s": 2.8, "lifetime_ps": 5.0, "percent_of_heat": 2.8}, {"branch": 3, "at": "q = (0, 0, 1/3)", "equivalent_wavevectors": 2, "frequency_cm-1": 20, "speed_km_per_s": 4.0, "lifetime_ps": 12, "percent_of_heat": 2.4}, {"branch": 3, "at": "q = (1/9, 0, 1/3)", "equivalent_wavevectors": 6, "frequency_cm-1": 50, "speed_km_per_s": 4.7, "lifetime_ps": 1.8, "percent_of_heat": 2.2}, {"branch": 2, "at": "q = (1/9, 0, 1/3)", "equivalent_wavevectors": 6, "frequency_cm-1": 21, "speed_km_per_s": 2.1, "lifetime_ps": 7.3, "percent_of_heat": 1.9}, {"branch": 1, "at": "q = (0, 1/9, 1/3)", "equivalent_wavevectors": 6, "frequency_cm-1": 26, "speed_km_per_s": 2.6, "lifetime_ps": 4.7, "percent_of_heat": 1.8}], "heat_capacity_weighted_anharmonic_linewidth_percent_of_frequency": 8.0, "cubic_forces_at_classical_thermal_displacements_percent_of_harmonic": 15, "four_phonon_percent_of_heat_carrying_phonons_scattering": 25, "tunnelling_percent_of_conductivity": 40}, "ground_state": {"method": "r²SCAN+U", "program": "dft", "energy_above_hull_meV_per_atom": 81, "magnetic_order": "ferromagnetic", "kind_of_order_is_decided_in_this_method": false}, "notes_on_the_results": {"notes": ["The conductivity would be 24% higher without four-phonon scattering, and unchanged in the relaxation-time approximation.", "Our own correction for the longest sound waves, which phono3py's mesh samples poorly, gives 7% of the conductivity.", "The grains' walls are taken to scatter every phonon. The conductivity in grains includes 0.42 W/(m K) of tunnelling, which was calculated again with the walls' scattering added to the modes' widths.", "Tunnelling isn't calculated again for the mean values without four-phonon scattering and with one isotope of each element, but is held at 0.42 W/(m K).", "By the fitted force constants, the lowest optical mode at Γ is 67 cm⁻¹, moving the atoms mostly perpendicular to c, with 50% of its kinetic energy on Sr and 40% on O (24% on O1 and 17% on O2); and the lowest mode of the waves that double the cell, at q = (0, 1/2, 1), is 45 cm⁻¹, with 36% of its kinetic energy on Sr, 26% on O (13% on O2 and 13% on O1), 25% on Se and 13% on Mn. A mode can be low because its atoms are heavy, so these shares needn't show which atom is held most loosely.", "At 300 K its phonons are strongly damped. Heat then also shifts their frequencies, which is left out, and can change the value by a third or more.", "A separate calculation of its harmonic spectrum, by frozen waves, found no imaginary mode at its own wavevectors.", "The remaining notes are on the crystal's structure and ground state.", "The magnetic order is undecided, since the lowest states are too close to rank with confidence.", "The gap depends on the order: in r²SCAN+U and on the same k-points, another state, with opposed spins and no net moment, has a gap that is 0.12 eV wider."]}, "run_times": {"this_property": ["Drawing of randomly displaced supercells: 2 s on 4 vCPUs (AMD EPYC).", "r²SCAN+U single point, 118 runs (spin-polarised): from 8 s (36 atoms, 2×2×2 k-mesh) to 30 s (60 atoms, 12 k-points) on 16 vCPUs, summing to 30 min.", "r²SCAN+U single point, 4 runs (36 atoms, 6 k-points, spin-polarised): 22 to 26 s each on 4 vCPUs (AMD EPYC), summing to 95 s.", "PBEsol+U single point, 2 runs (12 atoms, spin-polarised): 9 s (81 k-points) and 18 s (256 k-points) on 4 vCPUs (AMD EPYC).", "PBEsol+U relaxation (12 atoms, 81 k-points, spin-polarised, 6 steps): 18 s on 4 vCPUs (AMD EPYC).", "PBEsol+U single point with band energies (12 atoms, 256 k-points, bands at 68 k-points, spin-polarised): 11 s on 16 vCPUs (AMD EPYC).", "PBEsol+U single point with band energies, 2 runs (12 atoms, 256 k-points, spin-polarised): 19 s (bands at 25 k-points) and 20 s (bands at 15 k-points) on 4 vCPUs (AMD EPYC).", "PBEsol+U DFPT permittivity and Born charges with their ground state (12 atoms, 81 k-points, further k-points of its own for the field's response, spin-polarised): 20 s on 16 vCPUs (AMD EPYC).", "phono3py and FourPhonon, phonon Boltzmann transport with three-phonon scattering and randomly sampled four-phonon processes, after a fit of force constants to given forces (12 atoms, 729 three-phonon q-points): 4.4 min on 16 vCPUs (AMD EPYC).", "Together these used 9.5 vCPU-hours."]}}